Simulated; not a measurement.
{"formula": "Sr3Al2PuO9", "space_group": "P-3m1", "property": "relaxed structure and formation energy", "method": {"name": "r²SCAN", "program": "dft", "known_error": "On compounds of Pa to Cm in our tests, with or without rVV10, it missed over 50 measured formation enthalpies by 0.07 to 0.08 eV per atom and 147 volumes by 2.2% on average."}, "notes": ["A learned potential took the relaxation's first steps, and DFT finished it. No distortion of lower symmetry was looked for, except any that an order of spins or orbitals brings, so the crystal may be unstable against one.", "The values with spin–orbit coupling rest on a further run, with no atom moved and the spins started along c. All the others leave it out. With Pa to Cm we haven't tested the coupling's effect on the formation energy against measurement, and it can differ much between functionals and between programs.", "The hull is built from a list of measured and predicted phases of these elements, in the same method. Most of those were relaxed by a learned potential and then loosely by DFT, which in a few left the potential's cell as it was.", "In our tests the cohesive energies of Th to Cm missed by up to 1 eV per atom.", "The density takes Pu's mass number as 244.", "A label such as Sr1 counts that element's sites, in the structure's order.", "The formation energy is relative to fcc Sr (ferromagnetic in r²SCAN, unlike the real metal; the moments lower that metal by about 8 meV per Sr atom), fcc Al, distorted δ-Pu (not its usual form, antiferromagnetic in r²SCAN, unlike the real metal) and O₂ molecules.", "Our list of phases has no other structure of this formula, so none was compared.", "A partly filled 5f shell has several states in r²SCAN, and a calculation can end in one that is up to 0.1 eV per atom above the lowest, with another gap and another ranking of the magnetic orders.", "The moments on plutonium are the spins alone, without the orbital moment, which opposes the spin and is usually as large or larger. The real moments on plutonium, and their order, may be quite different, or they may vanish.", "Plutonium has no stable isotope, so this crystal is radioactive.", "Its gap is called direct or indirect in the zone of the magnetic cell, which is twice as large as the crystal's primitive cell and folds its bands. r²SCAN puts the filled 5f levels of plutonium too high and the empty ones too low, so the real gap may be much wider than r²SCAN's, as it was by 1.5 to 2 eV in our tests of three dioxides.", "r²SCAN can choose the wrong magnetic order, or give one to a crystal that really has none."], "caution": "Some of these results are doubtful; see the notes after them.", "structure": {"cell": {"a": 5.514, "c": 6.909}, "sites": [["Sr", "1a", 0, 0, 0], ["Sr", "2d", "1/3", "2/3", 0.3028], ["Al", "2d", "1/3", "2/3", 0.8576], ["Pu", "1b", 0, 0, 0.5], ["O", "3e", 0.5, 0, 0], ["O", "6i", 0.1724, 0.8276, 0.6763]], "relaxed_in": "r²SCAN", "before_relaxation": {"source": "a calculated one from the Alexandria database", "space_group": "P-3m1", "cell": {"a": 5.574, "c": 6.949}, "sites": [["Sr", "1a", 0, 0, 0], ["Sr", "2d", "1/3", "2/3", 0.3031], ["Al", "2d", "1/3", "2/3", 0.8566], ["Pu", "1b", 0, 0, 0.5], ["O", "3e", 0.5, 0, 0], ["O", "6i", 0.1724, 0.8276, 0.6758]]}}, "values": {"formation_energy_eV_per_atom": -3.138, "energy_above_hull_meV_per_atom": 51, "cohesive_energy_eV_per_atom": 5.9, "band_gap_eV": 0.73, "gap_is_direct": false, "least_direct_gap_eV": 0.79, "density_g_per_cm3": 6.43, "volume_Å3_per_atom": 12.13, "magnetic_order": "antiferromagnetic", "kind_of_order_is_decided_in_this_method": false, "net_moment_μB_per_formula_unit": 0.0, "formation_energy_with_spin_orbit_eV_per_atom": -3.173, "band_gap_with_spin_orbit_eV": 1.09, "dimensions_of_bonding": 3, "is_polar": false, "nearest_neighbours_Å": {"Al–O": 1.87, "Pu–O": 2.05, "Sr–O": 2.63}, "neighbours": {"Sr1": "12 O (6 at 2.76 and 6 at 2.78 Å) [SrO₁₂ cuboctahedron]", "Sr2": "12 O (3 at 2.63, 6 at 2.76 and 3 at 3.00 Å) [SrO₁₂ cuboctahedron]", "Al": "6 O (3 at 1.87 and 3 at 1.98 Å) [AlO₆ octahedron, angles 84 to 95°]", "Pu": "6 O at 2.05 Å [PuO₆ octahedron]", "O1": "2 Al at 1.87 Å (180° apart) and 4 Sr (2 at 2.63 and 2 at 2.76 Å)", "O2": "1 Al at 1.98 Å, 1 Pu at 2.05 Å and 4 Sr (2 at 2.76, 1 at 2.78 and 1 at 3.00 Å)"}, "shortest_distances_of_other_pairs_Å": {"Sr–Al": 3.08, "Sr–Pu": 3.45, "Al–Al": 3.74, "Sr–Sr": 3.81}, "lowest_mixture_of_other_formulas": [{"formula": "Sr2PuO5", "space_group": "P2_1/c", "share_of_atoms": 0.533, "formation_energy_eV_per_atom": -3.071, "structure_is_by_analogy": true}, {"formula": "SrAl2O4", "space_group": "P2_1", "share_of_atoms": 0.467, "formation_energy_eV_per_atom": -3.323, "structure_is_from": "the Materials Project"}], "energy_above_that_mixture_meV_per_atom": 51}, "notes_on_the_results": {"notes": ["The lowest orders that were compared lie within 1 meV per magnetic atom of each other, so in this method the crystal would order only below about 10 K, if at all, unless other pairs of spins couple more strongly.", "Through its 12 O, Sr1 shares faces with 6 Sr, 6 Al and 2 Pu, and corners with 12 Sr. Through its 12 O, Sr2 shares faces with 6 Sr, 5 Al and 3 Pu, and corners with 12 Sr. Through its 6 O, Al shares faces with 8 Sr, and corners with 3 Al (Al–O–Al 180°) and 3 Pu. Through its 6 O, Pu shares faces with 8 Sr, and corners with 6 Al.", "The magnetic order is undecided, since the lowest states are too close to rank with confidence.", "The gap depends on the order: in r²SCAN and on the same k-points, another state, with a net moment of 2.0 μB per formula unit, has a gap that is 0.19 eV narrower.", "Spin–orbit coupling takes its largest spin moment from 1.99 to 0.20 μB.", "A run with spin–orbit coupling can settle in several states, so it was started both afresh and from the saved density of a run without the coupling. A further start, from very small moments on Pu, ended 64 meV per Pu atom below the lower of those, which had a gap of 0.54 eV. So that further start gives the values with the coupling. In the state that is given, Pu's spin density nearly cancels within the atom, so its moment may exist only without the coupling. These starts can't rule out a still lower state. Each run that read the density was on the DFT code, and its time includes a repeat of the run that saved it."]}, "run_times": {"relaxation_and_ground_state": ["The learned potential PET-OMat, first guess at the structure, which DFT may not use (15 atoms): 13 s on 4 vCPUs (AMD EPYC).", "r²SCAN single point, 4 runs (15 atoms): from 11 s (135 k-points, light settings) to 25 s (144 k-points, spin-polarised, light settings) on 4 vCPUs (Intel Xeon), summing to 81 s.", "r²SCAN single point, 9 runs (spin-polarised): from 13 s (15 atoms, 4×4×4 k-mesh) to 1.9 min (30 atoms, 72 k-points, light settings) on 16 vCPUs (Intel Xeon), summing to 5.6 min.", "r²SCAN relaxation (15 atoms, 135 k-points, spin-polarised, 7 steps): 37 s on 16 vCPUs (Intel Xeon).", "r²SCAN single point with band energies, 3 runs (30 atoms, spin-polarised): from 24 s (45 k-points, bands at 11 k-points) to 1.7 min (144 k-points, bands at 110 k-points) on 16 vCPUs (Intel Xeon), summing to 2.9 min.", "r²SCAN+SOC single point with band energies, 6 runs (30 atoms, 45 k-points): from 4.6 min (bands at 11 k-points) to 71 min (with a search for the band edges over many further k-points) on 16 vCPUs (Intel Xeon), summing to 2.2 h.", "Together these used 38 vCPU-hours."]}}